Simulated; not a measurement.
{"formula": "Cd5SeS4", "space_group": "R3m", "property": "point defect", "of": {"defect": "interstitial Se"}, "method": {"name": "HSE06 supercell at one k-point, with the atoms held where r²SCAN+rVV10 left them after a search in PBEsol, and corrected for its size", "program": "VASP 6.6.1, with our DFT code for the band gap and the permittivities, and pydefect 0.10.1 for the correction", "known_error": "This sort of defect wasn't checked systematically, but donors' levels deeper than 0.1 eV were 0.3 eV from measured ones on average, and anion vacancies' 0.5 eV."}, "notes": ["Charges from +2 to −2 were calculated, in a supercell of 70 atoms whose images lie 11.0 Å apart. There, at one k-point, VASP relaxed 22 defect structures with PBEsol, and then, with r²SCAN+rVV10, the best at each charge that the defect held. A relaxation stops, often at its first step in the second functional, once it is predicted to gain under 4 meV more in the first or 8 meV in the second, and that gain is counted. One that runs out of steps may have up to 50 meV left. The size correction (after Kumagai and Oba) uses a static permittivity of 9.1 to 9.2 by axis.", "Each charge's spin was chosen in PBEsol, at a k-point that splits degenerate levels, so a higher one may be the true one. Only a few of its possible places were calculated, so a lower one may have been missed. Only the nearest neighbours are listed, so longer bonds may be left out.", "The remaining notes are on the crystal's structure and ground state.", "The gap in r²SCAN+rVV10 is typically 20 to 30% too narrow, by our tests."], "caution": "Some of these results are doubtful; see the notes after them.", "values": {"host_band_gap_eV": 1.71, "stable_charges": [2, 1, 0], "transition_levels": [{"charges": "+2/+1", "above_valence_band_eV": 0.11, "below_conduction_band_eV": 1.6}, {"charges": "+1/0", "above_valence_band_eV": 0.33, "below_conduction_band_eV": 1.38}]}, "structure": {"cell": {"a": 4.171, "c": 51.133}, "sites": [["Cd", "3a", 0, 0, 0], ["Cd", "3a", 0, 0, 0.1965], ["Cd", "3a", 0, 0, 0.3987], ["Cd", "3a", 0, 0, 0.5955], ["Cd", "3a", 0, 0, 0.7976], ["Se", "3a", 0, 0, 0.6471], ["S", "3a", 0, 0, 0.0494], ["S", "3a", 0, 0, 0.2461], ["S", "3a", 0, 0, 0.4483], ["S", "3a", 0, 0, 0.8472]], "relaxed_in": "r²SCAN+rVV10", "starting_structure": "a calculated one from the Alexandria database"}, "ground_state": {"method": "r²SCAN+rVV10", "program": "our DFT code", "energy_above_hull_meV_per_atom": 7, "magnetic_order": "none"}, "notes_on_the_results": {"notes": ["VASP then ran HSE06 on three of the defect's structures and on the perfect cell, with the atoms held. Those are the states that were stable in r²SCAN or might become so, and the hybrid hasn't tested any other charge. The valence-band top is the perfect cell's highest level, moved by r²SCAN's step from its k-point to the true top, and the gap of 1.7 eV is HSE06's by our DFT code.", "As the Fermi level rises through the gap, the defect's charge goes from +2 to +1, then 0. (+2/+1) lies 0.11 eV above the valence-band top and 1.60 eV below the conduction-band bottom. (+1/0) lies 0.33 eV above the valence-band top and 1.38 eV below the conduction-band bottom. No negative state was found to be stable in the gap.", "Counting from the valence-band top, the study from r²SCAN+rVV10's energies, in the same gap, has (+2/+1) at 0.05 eV; (+1/0) at 0.34 eV.", "At a charge of 0, it has 1 S at 2.24 Å and 2 Cd at 2.60 to 2.66 Å, and one S atom has moved 1.3 Å away from it. At a charge of +1, with one unpaired electron and 74% of the atoms' spin on one S and one Se, it has 1 S at 2.17 Å, and one S atom has moved 1.4 Å away from it. At a charge of +2, it has 3 Se at 2.49 to 2.63 Å and 3 Cd at 2.85 to 2.94 Å.", "So near the valence-band top, and at so high a charge, (+2/+1) may not lie in the gap at all, given the error of the correction for the cell's size.", "The charge +1 is stable by only 0.11 eV, which is within this method's error, so it may not be stable at all. The level (+2/+1) lies so near the valence-band top that the charge +2 may not be stable."]}, "run_times": {"this_property": ["Our DFT code, r²SCAN single point, 2 runs (10 atoms): 5 s (49 k-points) and 12 s (196 k-points) on 4 vCPUs (Intel Xeon).", "Our DFT code, r²SCAN single point with band energies, 3 runs (10 atoms): from 11 s (100 k-points, bands at 4 k-points) to 26 s (49 k-points, bands at 3 k-points) on 4 vCPUs (Intel Xeon), summing to 53 s.", "Our DFT code, HSE06 single point (10 atoms, 100 k-points): 60 s on 16 vCPUs (Intel Xeon).", "Our DFT code, r²SCAN DFPT Γ-point phonons, permittivity and Born charges with their ground state (10 atoms, 121 k-points, 864-point k-mesh for the field's response in a reduced basis): 24 min on 16 vCPUs (Intel Xeon).", "pydefect, finite-size charge corrections, 20 runs: 2 to 4 s each on 4 vCPUs (Intel Xeon), summing to 49 s.", "Its runs, timed or not, include those on the perfect crystal, and the semilocal search for the defect's structures."]}}